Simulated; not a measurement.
{"material": "amorphous Si₂₉In₁₄Te₃₈Se₁₉", "nominal_atomic_percent": {"In": 14.0, "Se": 19.0, "Si": 29.0, "Te": 38.0}, "how_its_cells_were_made": "A learned potential (a NEP) cooled 6 melts of about 100 atoms (starting temperature 1200 K) at 0.7 K/ps, under 0.3 GPa, and another, PET-MAD, annealed them. VASP, in r²SCAN+rVV10 without spin, then relaxed each glass's atoms and volume at 0 K. The melts were cooled under a load, which was chosen to bring six trial glasses near their measured densities. So fast a quench leaves more disorder than a real glass has, and the composition may really crystallise or unmix.", "cell": "Number 2 of 6. One cell's values scatter about the glass's.", "atoms_in_the_cell": {"In": 14, "Se": 19, "Si": 29, "Te": 38}, "structure": {"method": "A learned potential's quench, last relaxed in r²SCAN+rVV10 by our DFT code.", "cubic_cell_side_angstrom": 14.975, "positions_angstrom": {"In": [[7.0, 4.02, 6.74], [3.42, 3.73, 5.87], [4.77, 3.11, 9.67], [9.03, 8.73, 10.22], [5.68, 13.6, 10.52], [13.17, 8.14, 7.28], [0.27, 4.91, 13.5], [8.98, 4.38, 9.82], [3.27, 1.53, 12.76], [11.87, 2.98, 13.11], [14.76, 0.99, 12.95], [14.04, 2.08, 7.61], [9.84, 12.14, 9.41], [8.25, 14.8, 14.67]], "Se": [[6.22, 13.69, 1.42], [0.45, 13.92, 11.51], [4.28, 10.53, 11.44], [9.64, 13.36, 7.09], [1.44, 2.26, 14.47], [10.26, 3.95, 4.21], [7.01, 10.56, 14.78], [7.22, 0.94, 12.64], [3.58, 9.78, 0.22], [5.74, 3.45, 4.36], [12.83, 6.73, 11.57], [4.09, 8.9, 8.06], [13.49, 10.49, 11.91], [13.31, 12.72, 3.44], [10.45, 0.95, 10.83], [14.64, 1.03, 2.36], [9.34, 7.06, 5.5], [1.15, 10.6, 9.87], [0.78, 14.97, 5.53]], "Si": [[13.91, 14.8, 4.15], [13.95, 8.39, 12.75], [11.78, 6.51, 0.2], [3.58, 10.17, 4.41], [13.28, 8.33, 0.04], [5.05, 1.25, 4.61], [6.92, 11.48, 1.88], [1.68, 12.72, 13.01], [5.77, 10.07, 3.47], [7.93, 14.3, 2.92], [10.97, 6.66, 12.98], [11.93, 13.48, 12.86], [2.15, 8.0, 14.87], [3.37, 10.61, 9.35], [12.84, 11.91, 5.56], [4.57, 10.54, 6.52], [2.03, 10.56, 12.01], [1.39, 1.46, 3.82], [0.33, 9.73, 4.49], [9.44, 4.85, 6.18], [8.53, 14.55, 11.14], [13.21, 11.72, 13.8], [1.35, 8.36, 12.69], [4.19, 5.95, 12.95], [11.82, 13.69, 6.78], [5.63, 8.75, 0.18], [13.18, 8.95, 3.47], [11.49, 13.91, 10.56], [10.69, 6.18, 3.84]], "Te": [[9.54, 4.5, 12.64], [3.88, 12.58, 7.86], [12.02, 10.43, 0.65], [6.15, 7.78, 2.45], [3.82, 1.09, 6.76], [11.36, 9.76, 9.17], [0.3, 12.44, 0.11], [11.41, 9.9, 5.21], [6.94, 14.66, 5.18], [2.26, 8.02, 4.68], [1.16, 3.91, 4.34], [3.21, 5.74, 0.28], [9.82, 7.12, 1.67], [0.26, 7.87, 1.53], [1.78, 11.55, 3.38], [11.91, 0.82, 5.34], [13.36, 13.99, 8.82], [7.36, 10.96, 9.76], [3.52, 0.71, 2.66], [2.61, 1.44, 10.05], [12.76, 4.24, 0.62], [7.35, 2.15, 8.93], [9.2, 12.12, 2.82], [3.93, 13.81, 13.48], [9.49, 12.75, 13.18], [13.14, 6.44, 4.34], [6.27, 7.38, 13.12], [11.12, 4.34, 8.01], [6.95, 10.33, 5.71], [13.85, 2.99, 11.18], [5.27, 3.69, 12.51], [9.63, 8.71, 12.98], [12.34, 0.44, 14.46], [4.61, 5.31, 7.82], [9.03, 1.31, 1.89], [7.43, 6.62, 9.42], [14.88, 10.98, 6.72], [2.52, 6.7, 11.17]]}}, "density": {"method": "The volume that VASP's r²SCAN+rVV10 gave after the learned potential's quench.", "known_error": "It was about 4% under the measured density in 32 chalcogenide glasses and films.", "g_per_cm3": 4.34}, "thermal_conductivity": {"method": "Calculated by the harmonic theory of Allen and Feldman, in r²SCAN+rVV10 without spin, by our plane-wave PAW DFT code. That relaxed the cell's atoms again at its volume, to 0.003 eV/Å, and found its force constants by perturbation theory, at 300 eV and Γ. They were interpolated to 4×4×4 wavevectors, with the long-ranged forces of the Born charges. A mode's diffusivity sums its couplings to the others by the heat flux, and we gave that sum's delta function a Gaussian's standard deviation of 0.38 meV, which is four spacings of the lower half of the modes. The modes have Bose–Einstein statistics, and the structure is frozen at every temperature. Anharmonicity, the long free paths of sound waves, any electrons' heat and a film's interfaces are left out.", "known_error": "It usually reads low, and it failed its check on changes. For about 35 chalcogenide glasses and films at room temperature, it gave a median of about 0.75 of the measured value, and 0.6 to 1.15 for eight in ten. Most bulk selenides read about 0.7, as did Ge₂Sb₂Te₅, the best-measured film, while one laboratory's films and two Te-rich glasses mostly read high. It followed the changes among bulk Ge–Ga–Se glasses, but among like tellurides it did worse than assuming none. Other temperatures are unchecked, and many such glasses soften or crystallise below 600 K.", "at_300_k_w_per_m_k": 0.121, "along_x_y_and_z_at_300_k_w_per_m_k": [0.124, 0.112, 0.126], "by_temperature_w_per_m_k": {"100 K": 0.109, "150 K": 0.115, "200 K": 0.118, "250 K": 0.12, "300 K": 0.121, "400 K": 0.122, "500 K": 0.122, "600 K": 0.122}}, "dielectric_response": {"method": "Perturbation theory in r²SCAN+rVV10 by our DFT code, on one shifted k-point, with the ions' part from the harmonic modes at Γ. One soft mode can dominate that part in a cell.", "known_error": "These weren't checked against measurements, and defect levels in a quenched cell's gap can inflate them. In 99 chalcogenide cells the electronic constant was a median 6% above that of a method in VASP, and the static one 9%.", "electronic_dielectric_constant": 7.77, "static_dielectric_constant": 12.3, "mean_born_charges_e": {"In": 2.32, "Se": -1.6, "Si": 1.6, "Te": -1.28}}, "run_times": ["r²SCAN+rVV10 relaxation, perturbation theory with a field and Allen–Feldman sums in our DFT code (100 atoms): 1,086 s on 16 vCPUs (AMD EPYC)."]}